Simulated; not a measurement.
{"formula": "Ce3AlS6", "space_group": "Cmc2_1", "property": "electric field gradients and quadrupole couplings", "method": {"name": "r²SCAN", "program": "dft", "known_error": "In our tests on 74 crystals, none a known magnet or with a U, 83 quadrupole couplings lay typically 10% from the measured ones, but small ones can be far off, and in four salts with nearly degenerate d orbitals Fe's Mössbauer splittings were mostly 1.6 to 3 times too large."}, "notes": ["The gradients are for atoms at rest. Vzz is the tensor's principal value of largest size. A coupling is the size of eQVzz/h, for the isotope's tabulated quadrupole moment Q (Stone, IAEA, INDC(NDS)-0833, 2021). A site's number counts its element's sites in the structure's order.", "Spin–orbit coupling is left out, which can move the gradients at and beside Ce. In our tests it moved some heavy elements' by next to nothing, and Bi's in Bi₂Se₃ by over half.", "The gradients are those of the magnetic state, whose order, uneven filling of the orbitals or slight distortion can give a site a gradient or an asymmetry that the structure's symmetry forbids. Where it makes a site's atoms differ, the largest is given. An NQR line leaves out the hyperfine field of that order, which would split it.", "The remaining notes are on the crystal's structure and ground state.", "r²SCAN leaves the 4f electron of trivalent Ce at the Fermi level, which can make an insulator a metal. A partly filled 4f shell has several states in r²SCAN, and a calculation can end in one that is up to 0.1 eV per atom above the lowest.", "Beside the open 4f shell of trivalent Ce, Eu or Yb, the gap in r²SCAN usually opens at the 4f levels, and was 4 to 8 times too narrow in our tests on five oxides.", "r²SCAN can choose the wrong magnetic order, or give one to a crystal that really has none."], "caution": "Some of these results are doubtful; see the notes after them.", "structure": {"cell": {"a": 11.071, "b": 13.804, "c": 6.659}, "sites": [["Ce", "4a", 0, 0.1038, 0], ["Ce", "8b", 0.1855, 0.398, 0.068], ["Al", "4a", 0, 0.3031, 0.6164], ["S", "4a", 0, 0.2846, 0.2798], ["S", "4a", 0, 0.4565, 0.7438], ["S", "8b", 0.161, 0.0223, 0.2847], ["S", "8b", 0.1598, 0.2374, 0.7765]], "relaxed_in": "r²SCAN", "starting_structure": "a calculated one from the Alexandria database"}, "values": {"sites": {"Ce1": {"Vzz_1e21_V_per_m2": null}, "Ce2": {"Vzz_1e21_V_per_m2": null}, "Al": {"Vzz_1e21_V_per_m2": -0.65, "asymmetry": 0.56, "Vzz_axis": "towards a neighbouring S", "isotope": "27Al", "quadrupole_coupling_size_MHz": 2.3, "highest_NQR_line_MHz": 0.654}, "S1": {"Vzz_1e21_V_per_m2": 6.65, "asymmetry": 0.14, "isotope": "33S", "quadrupole_coupling_size_MHz": 11.2, "highest_NQR_line_MHz": 5.6}, "S2": {"Vzz_1e21_V_per_m2": 2.89, "asymmetry": 0.22, "isotope": "33S", "quadrupole_coupling_size_MHz": 4.85, "highest_NQR_line_MHz": 2.45}, "S3": {"Vzz_1e21_V_per_m2": -1.07, "asymmetry": 0.59, "isotope": "33S", "quadrupole_coupling_size_MHz": 1.79, "highest_NQR_line_MHz": 0.945}, "S4": {"Vzz_1e21_V_per_m2": 3.91, "asymmetry": 0.51, "isotope": "33S", "quadrupole_coupling_size_MHz": 6.56, "highest_NQR_line_MHz": 3.42}}}, "ground_state": {"method": "r²SCAN", "program": "dft", "energy_above_hull_meV_per_atom": 0, "magnetic_order": "ferromagnetic", "kind_of_order_is_decided_in_this_method": false}, "notes_on_the_results": {"notes": ["In 10²¹ V/m², Vzz comes out as +4.87 (asymmetry 0.30) at Ce1 and −7.08 (asymmetry 0.84) at Ce2. That isn't given as a value, since the f shell may be partly filled, and this calculation can't be relied on for which of its orbitals are filled.", "By Löwdin's projections, Al's p orbital along the axis of Vzz holds 0.58 electrons, and the two across it 0.53 each on average. These counts move charge from anions to cations, so they compare only between sites with like neighbours, and to about 0.03 electron. In our tests an imbalance of under 0.2 electron followed the gradient poorly.", "Where the asymmetry is near 1, Vzz's sign and axis say little.", "The remaining notes are on the crystal's structure and ground state.", "The magnetic order is undecided, since the lowest states are too close to rank with confidence."]}, "run_times": {"this_property": ["r²SCAN single point with electric field gradients (20 atoms, 96 k-points, spin-polarised): 14 min on 16 vCPUs (Intel Xeon).", "r²SCAN single point (20 atoms, 96 k-points, spin-polarised): 4.7 min on 16 vCPUs (AMD EPYC).", "Together these used 5.0 vCPU-hours."]}}